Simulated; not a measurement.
{"material": "amorphous Ta₅₁Si₄₉ oxide", "family": "optical oxide films and glasses", "design": {"base": "Ta", "second": "Si", "second_percent": 49, "third": null, "third_percent": 0, "fourth": null, "fourth_percent": 0}, "nominal_atomic_percent": {"O": 69.28, "Si": 15.05, "Ta": 15.67}, "method": "One cell of this glass, which learned potentials quenched from the melt and DFT then relaxed. One cell's values scatter about the glass's. Springs kept the hot anions from pairing. So fast a quench leaves more disorder than a real glass has, and the composition may really crystallise or unmix. VASP then calculated the cells in r²SCAN+rVV10 at one k-point, without spin. A cell counts as relaxed if no force is over 0.15 eV/Å. A learned potential proposes how the ions follow a strain or a field, and directions in which it slides are pinned. That can leave one cell's modulus a fifth too high. The moduli are Voigt's averages, an upper bound. Neighbours are counted within 1.32 times the cation's usual distance to its three nearest anions, and their means are over the cations. The mean bond length averages each kind of bond's median. The formation energy is from the elements' crystals and molecules, whose runs had their own cutoff and k-meshes, with no correction. The electrons' responses are plain r²SCAN's. The spectrum is of independent electrons on a finer mesh, with the empty bands raised by HSE06's shift. Tauc's line is fitted where α is 30,000 to 200,000 per cm, and no gap is given where it ends well below the cells' lowest transitions. The index is at 633 nm, from ε∞ in a finite field, with that spectrum's dispersion.", "check_against_measurements": {"summary": "Against measurements on dense films and bulk glasses of oxides and oxynitrides, this method's mean error, and its root-mean-square error in a change, were: density 1% low and 5% (45 cases); Young's modulus 18% low and 21% (29 cases); index 1% high and 3% (34 cases); dielectric constant κ 3% low and 37% (76 cases); Tauc gap 13% low and 23% (31 cases, and 1 with no value). Over amorphous materials of all sorts, they were 1% high and 2% for 50 bond lengths, and 1% high and 13% for 53 coordination numbers. No formation energy or thermal conductivity was compared.", "properties": {"density": {"bar": "met", "least_change_taken_as_resolved": "12%"}, "Young's modulus": {"bar": "missed, with an error in a change of 21% (23% among films), against a bar of 11% and 64% for predicting no change", "least_change_taken_as_resolved": "26%"}, "refractive index": {"bar": "missed, with an error in a change of 4.1% among films, against a bar of 3.5% and 19% for predicting no change", "least_change_taken_as_resolved": "7%"}, "dielectric constant κ": {"bar": "missed, with an error in a change of 37% (45% among films), against a bar of 15% and 90% for predicting no change", "least_change_taken_as_resolved": "57%"}, "Tauc gap": {"bar": "missed, with an error in a change of 23%, against a bar of 9% and 39% for predicting no change", "least_change_taken_as_resolved": "26%"}, "mean bond length": {"bar": "missed, with an error in a change of 2.7% among films, against a bar of 2% and 22% for predicting no change", "least_change_taken_as_resolved": "4%"}, "mean coordination number": {"bar": "missed, with an error in a change of 13% (15% among films), against a bar of 10% and 69% for predicting no change", "least_change_taken_as_resolved": "17%"}}}, "atoms_in_the_cell": {"O": 70, "Si": 15, "Ta": 16}, "density_g_per_cm3": 4.698, "youngs_modulus_gpa": 60.069, "mean_coordination": 4.645, "mean_bond_length_angstrom": 1.797, "formation_energy_ev_per_atom": -2.978, "static_dielectric_constant": 8.7, "refractive_index": 1.744, "tauc_gap_ev": 4.926, "bulk_modulus_gpa": 42.376, "shear_modulus_gpa": 23.766, "electronic_dielectric_constant": 2.954, "hse06_gap_between_levels_at_gamma_ev": 4.982, "failures": [], "structure_from_the_learned_potential": {"cubic_cell_side_angstrom": 11.625, "positions_angstrom": {"O": [[2.085, 4.494, 9.298], [10.049, 7.846, 2.163], [11.441, 4.151, 4.687], [10.654, 1.077, 0.238], [2.794, 6.068, 1.881], [3.429, 3.607, 0.239], [1.429, 1.912, 4.8], [11.214, 3.558, 0.924], [5.96, 11.018, 7.53], [3.032, 8.789, 1.487], [7.64, 2.46, 8.316], [5.566, 8.326, 11.546], [0.425, 4.557, 7.223], [1.138, 10.662, 4.742], [5.129, 3.835, 9.409], [4.899, 1.722, 3.946], [10.225, 9.383, 4.306], [8.832, 6.376, 9.37], [4.91, 1.857, 7.895], [3.373, 9.022, 4.367], [3.857, 6.624, 5.346], [3.998, 1.035, 0.651], [8.172, 7.159, 6.884], [8.649, 0.534, 1.85], [10.06, 10.201, 0.702], [4.157, 7.637, 7.912], [1.534, 1.736, 0.483], [3.332, 0.305, 5.475], [9.885, 7.883, 11.197], [11.127, 11.608, 2.621], [0.255, 11.432, 7.221], [10.501, 0.041, 4.962], [2.216, 2.664, 7.27], [4.467, 9.902, 9.523], [9.967, 3.617, 8.681], [2.458, 9.297, 6.758], [5.709, 9.016, 5.949], [2.987, 11.547, 8.126], [7.946, 8.863, 1.239], [2.789, 4.355, 5.099], [10.862, 6.715, 4.351], [11.244, 5.869, 9.992], [3.564, 7.141, 10.706], [0.252, 2.769, 10.146], [5.365, 8.044, 2.498], [8.589, 10.501, 6.584], [0.567, 9.395, 2.821], [3.173, 1.877, 9.942], [8.641, 3.127, 1.256], [9.678, 0.806, 8.627], [9.41, 5.363, 0.178], [4.391, 4.376, 7.12], [6.157, 3.298, 5.703], [2.762, 11.545, 2.72], [4.894, 4.481, 3.483], [9.634, 2.034, 6.541], [8.964, 5.168, 5.234], [5.703, 0.467, 10.406], [5.738, 10.863, 1.258], [7.031, 5.157, 7.969], [6.583, 7.603, 9.025], [7.396, 2.334, 3.428], [5.12, 5.617, 1.035], [6.931, 10.147, 3.906], [6.819, 0.768, 5.434], [6.486, 1.731, 0.998], [8.386, 7.539, 4.272], [2.874, 2.935, 2.715], [9.835, 4.897, 2.754], [6.418, 5.98, 5.306]], "Si": [[10.295, 5.181, 4.278], [5.519, 0.602, 0.382], [3.008, 2.079, 11.563], [9.82, 6.381, 10.623], [9.924, 7.906, 3.774], [7.646, 6.615, 8.326], [7.805, 1.928, 1.908], [9.792, 4.25, 1.292], [6.323, 2.077, 4.61], [9.538, 8.703, 0.909], [7.962, 6.449, 5.423], [10.139, 0.047, 1.366], [9.24, 2.288, 8.143], [0.08, 2.277, 0.048], [11.314, 10.578, 3.911]], "Ta": [[3.02, 1.412, 3.815], [4.857, 8.125, 9.683], [2.36, 9.697, 2.969], [6.143, 3.509, 7.878], [4.231, 7.321, 0.89], [3.346, 3.313, 8.642], [4.778, 4.973, 5.275], [10.082, 0.177, 6.744], [3.768, 4.529, 1.885], [4.755, 0.123, 8.75], [6.489, 9.443, 2.218], [0.112, 4.327, 9.051], [3.99, 8.295, 6.137], [6.881, 10.579, 5.872], [2.019, 11.087, 6.521], [1.303, 3.561, 5.746]]}}, "structure_relaxed_by_dft": {"cubic_cell_side_angstrom": 11.618, "positions_angstrom": {"O": [[2.104, 4.51, 9.298], [10.061, 7.838, 2.155], [11.45, 4.154, 4.677], [10.636, 1.08, 0.221], [2.784, 6.068, 1.894], [3.389, 3.609, 0.226], [1.422, 1.863, 4.806], [11.216, 3.555, 0.92], [5.937, 11.03, 7.525], [3.011, 8.778, 1.465], [7.652, 2.463, 8.281], [5.565, 8.314, 11.537], [0.418, 4.538, 7.217], [1.146, 10.667, 4.729], [5.129, 3.842, 9.409], [4.914, 1.719, 3.934], [10.214, 9.386, 4.296], [8.827, 6.37, 9.355], [4.912, 1.867, 7.89], [3.345, 8.979, 4.355], [3.823, 6.597, 5.356], [4.002, 1.05, 0.668], [8.168, 7.165, 6.869], [8.649, 0.546, 1.865], [10.047, 10.201, 0.711], [4.148, 7.618, 7.909], [1.526, 1.711, 0.479], [3.366, 0.303, 5.472], [9.86, 7.89, 11.18], [11.126, 0.005, 2.615], [0.257, 11.423, 7.219], [10.484, 0.046, 4.961], [2.204, 2.649, 7.282], [4.463, 9.907, 9.521], [9.967, 3.625, 8.711], [2.452, 9.307, 6.758], [5.687, 9.009, 5.96], [2.977, 11.557, 8.121], [7.942, 8.853, 1.265], [2.802, 4.292, 5.099], [10.861, 6.722, 4.361], [11.254, 5.899, 9.983], [3.556, 7.137, 10.695], [0.282, 2.769, 10.13], [5.336, 8.018, 2.494], [8.58, 10.479, 6.595], [0.55, 9.397, 2.813], [3.194, 1.855, 9.937], [8.641, 3.137, 1.256], [9.665, 0.807, 8.632], [9.416, 5.363, 0.168], [4.375, 4.363, 7.12], [6.142, 3.299, 5.706], [2.801, 11.522, 2.708], [4.887, 4.477, 3.476], [9.684, 2.05, 6.548], [8.961, 5.167, 5.228], [5.708, 0.47, 10.413], [5.728, 10.853, 1.258], [7.019, 5.161, 7.95], [6.577, 7.601, 9.011], [7.406, 2.357, 3.438], [5.107, 5.598, 1.022], [6.887, 10.137, 3.911], [6.842, 0.775, 5.44], [6.483, 1.738, 1.019], [8.378, 7.532, 4.25], [2.867, 2.922, 2.71], [9.845, 4.908, 2.749], [6.408, 5.987, 5.296]], "Si": [[10.297, 5.184, 4.276], [5.521, 0.606, 0.397], [3.0, 2.068, 11.557], [9.818, 6.386, 10.607], [9.92, 7.905, 3.764], [7.643, 6.616, 8.311], [7.809, 1.942, 1.918], [9.794, 4.258, 1.289], [6.333, 2.077, 4.614], [9.529, 8.699, 0.91], [7.955, 6.449, 5.408], [10.132, 0.058, 1.363], [9.258, 2.297, 8.144], [0.08, 2.273, 0.037], [11.304, 10.586, 3.905]], "Ta": [[3.035, 1.397, 3.815], [4.851, 8.124, 9.675], [2.35, 9.685, 2.959], [6.146, 3.498, 7.868], [4.215, 7.312, 0.895], [3.356, 3.32, 8.645], [4.771, 4.967, 5.271], [10.078, 0.17, 6.751], [3.756, 4.522, 1.878], [4.735, 0.135, 8.765], [6.468, 9.426, 2.224], [0.126, 4.344, 9.051], [3.972, 8.284, 6.135], [6.87, 10.572, 5.883], [2.019, 11.097, 6.507], [1.297, 3.521, 5.743]]}}, "run_times": ["melt and quench on the learned potential PET-MAD-S 1.6 (with VASP's single points, to correct its pressure), 6 runs (101 to 104 atoms): 6,250 to 10,245 s each on 4 vCPUs (AMD EPYC).", "r²SCAN+rVV10 relaxation in VASP, 6 runs (101 to 104 atoms): 522 to 1,162 s each on 16 vCPUs (AMD EPYC).", "r²SCAN response to a field in VASP, 4 runs (101 to 104 atoms): 2,882 to 4,183 s each on 16 vCPUs (AMD EPYC).", "r²SCAN response to a field in VASP (again, by damped steps, as the Born charges had missed their sum rule), 3 runs (101 to 104 atoms): 2,751 to 4,521 s each on 16 vCPUs (AMD EPYC).", "r²SCAN+rVV10 force constants in VASP, 4 runs (101 to 104 atoms): 542 to 1,145 s each on 16 vCPUs (AMD EPYC, Intel Xeon).", "r²SCAN+rVV10 elastic constants in VASP, 6 runs (101 to 104 atoms): 835 to 1,501 s each on 16 vCPUs (AMD EPYC, Intel Xeon).", "HSE06 levels in VASP, 4 runs (101 to 104 atoms): 215 to 301 s each on 16 vCPUs (AMD EPYC, Intel Xeon).", "r²SCAN optical spectrum in VASP, 4 runs (101 to 104 atoms): 493 to 1,148 s each on 16 vCPUs (AMD EPYC, Intel Xeon)."]}